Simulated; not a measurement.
{"formula": "Yb5Ir3", "space_group": "P4/ncc", "property": "electric field gradients and quadrupole couplings", "method": {"name": "r²SCAN", "program": "dft", "known_error": "These runs use the DFT code's usual PAW data, as the ground state did."}, "notes": ["The gradients are for atoms at rest. Vzz is the tensor's principal value of largest size. A coupling is the size of eQVzz/h, for the isotope's tabulated quadrupole moment Q (Stone, IAEA, INDC(NDS)-0833, 2021). A site's number counts its element's sites in the structure's order.", "Spin–orbit coupling is left out, which can move the gradients at and beside Yb and Ir. In our tests it moved some heavy elements' by next to nothing, and Bi's in Bi₂Se₃ by over half.", "The gradients are those of the magnetic state, whose order, uneven filling of the orbitals or slight distortion can give a site a gradient or an asymmetry that the structure's symmetry forbids. Where it makes a site's atoms differ, the largest is given. An NQR line leaves out the hyperfine field of that order, which would split it.", "The remaining notes are on the crystal's structure and ground state.", "r²SCAN binds trivalent Yb too weakly, by about 0.6 eV for each Yb atom beyond its usual error, and divalent YbCl₂ by 0.4, in our tests against measurement. It also puts Yb's filled 4f levels too high, which narrows the gap of a compound of divalent Yb or closes it.", "r²SCAN can give a metal moments that are too large, or that the real one lacks, and can choose the wrong order."], "caution": "Some of these results are doubtful; see the notes after them.", "values": {"sites": {"Yb1": {"Vzz_1e21_V_per_m2": null}, "Yb2": {"Vzz_1e21_V_per_m2": null}, "Ir1": {"Vzz_1e21_V_per_m2": -27.4, "asymmetry": 0.0, "Vzz_axis": "along c (towards a neighbouring Ir)", "isotope": "191Ir", "quadrupole_coupling_size_MHz": 541, "highest_NQR_line_MHz": 271}, "Ir2": {"Vzz_1e21_V_per_m2": -7.99, "asymmetry": 0.22, "Vzz_axis": "at 69° to its shortest bond (to Yb)", "isotope": "191Ir", "quadrupole_coupling_size_MHz": 158, "highest_NQR_line_MHz": 79.5}}}, "structure": {"origin_choice": 2, "cell": {"a": 10.768, "c": 6.216}, "sites": [["Yb", "4b", 0.75, 0.25, 0], ["Yb", "16g", 0.0405, 0.1645, 0.132], ["Ir", "4c", 0.25, 0.25, 0.3841], ["Ir", "8f", 0.0959, 0.9041, 0.25]], "relaxed_in": "r²SCAN", "starting_structure": "a calculated one from the Materials Project"}, "ground_state": {"method": "r²SCAN", "program": "dft", "energy_above_hull_meV_per_atom": 0, "magnetic_order": "antiferromagnetic", "kind_of_order_is_decided_in_this_method": false}, "notes_on_the_results": {"notes": ["In 10²¹ V/m², Vzz comes out as +9.23 (asymmetry 0.00) at Yb1 and +6.45 (asymmetry 0.48) at Yb2. That isn't given as a value, since the f shell may be partly filled, and this calculation can't be relied on for which of its orbitals are filled.", "The gradient at Ir1 and Ir2 is less sure than the known error says.", "The remaining notes are on the crystal's structure and ground state.", "Learned potentials relaxed some other structures of this formula and put them higher, and DFT didn't calculate them, so one may still be lower.", "The magnetic order is undecided, since the lowest states are too close to rank with confidence.", "Spin–orbit coupling takes the ground state's density of states at the Fermi level from 2.55 to 3.56 per eV per atom. So large a change may come from a sharp peak, and is then unreliable.", "Spin–orbit coupling takes the ground state's largest spin moment from 0.42 to 0.29 μB."]}, "run_times": {"this_property": ["r²SCAN single point with electric field gradients (32 atoms, 160 k-points, spin-polarised): 11 min on 16 vCPUs (Intel Xeon).", "r²SCAN single point with electric field gradients on a coarser k-mesh as a check (32 atoms, 72 k-points, spin-polarised): 3.4 min on 16 vCPUs (Intel Xeon).", "Together these used 3.9 vCPU-hours."]}}